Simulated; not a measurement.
{"material": "R-3c Ga₂O₃(0001) on Fm-3m Ni(111)", "what": "A dielectric film's permittivity, and the inverse capacitance of its ideal interface, calculated in r²SCAN+rVV10", "check_against_measurements": "The interface capacitance from this method failed its check against measurements, so it is only an ideal, abrupt interface's and shouldn't be taken for a real device's. On six measured capacitors it did worse than guessing, being about 60 m²/F too low for two of amorphous Al₂O₃, for which sapphire stood in, and from 7 too low to 9 too high for the others. The permittivities were far better than guessing, but also missed the bars that were set beforehand: the static one through a few crystals with soft modes, and the electronic one narrowly.", "cell": {"method": "Both lattices are from r²SCAN+rVV10 in VASP, and the electrode is strained to fit the film. This is the pair's smallest fit, whose faces needn't be those that would grow. The learned potential PET-MAD, with D3's dispersion, relaxed 32 placings and chose the endings and how the two lie. The potential has no spin, so it held the electrode rigid, with stand-ins for any Fe or Co. r²SCAN+rVV10 in our DFT code then relaxed the stack to 0.01 eV/Å, within any symmetry that it nearly had, and with the electrode's last 3 Å held where that potential left it. In DFT the electrode started as a ferromagnet. It wasn't searched for unstable modes, and nothing tests whether the two would react.", "film": {"bulk_lattice_lengths_A": [4.985, 4.985, 13.421], "atoms": 50, "thickness_between_outer_atoms_A": 20.6, "plane_at_the_interface_before_relaxing": "1 Ga"}, "electrode": {"bulk_lattice_lengths_A": [3.469, 3.469, 3.469], "atoms": 20, "thickness_between_outer_atoms_A": 7.9, "plane_at_the_interface_before_relaxing": "4 Ni", "strain_in_the_plane": "+1.6% and +1.6%"}, "shortest_distance_across": "2.47 Å, from the electrode's Ni to the film's Ga"}, "definitions": "The permittivity is along the film's normal. For a film of thickness t, 1/C per area is t/(ε ε₀) plus this one interface's inverse capacitance, and a capacitor's other interface adds its own. t counts from where the film would begin if all its atoms had the density of its middle, and each Å by which that plane is moved into the film adds 11.29/ε m²/F. A negative value only means that the film acts thinner than t. The added oxide thickness is the same quantity in Å of SiO₂. The electrode's imperfect screening is included. A small part of that, the Fermi level's rise within its bands, was worked out from its levels outside the program. Here t counts from 1.33 Å above the electrode's highest atom. Our DFT code's own output counts t from the input's dielectric_boundary, midway between the two sides, and lacks that small part, so it prints another value.", "with_relaxed_ions": {"method": "r²SCAN+rVV10, on 6×6 k-points with 0.15 eV of Gaussian smearing. A charged sheet over the film draws in 3×10¹² electrons per cm², and the values come from a straight line through the potential's change in the film. The ions relax in its field, at 0 K, with the film free along its normal and in shear but clamped in its plane. Constant forces cancel those that the first relaxation left.", "program": "Our DFT code (PAW, 500 eV)", "known_error": "The permittivity was a median of 4% from measurements at room temperature, on 39 crystals, but four of the five measured above 30 came out 18 to 110% too high. The inverse capacitance failed its check, and in trials on about 40 stacks a thicker film, a tighter relaxation or an electrode's finer k-mesh moved it by up to 0.8 m²/F, but for one that then fell into another structure.", "warnings": ["Some of these results are doubtful; see the notes after them."], "moment_of_the_cell_bohr_magnetons": 15.2, "errors_from_the_lines_bend_and_any_leak_alone": {"permittivity": 0.4, "inverse_capacitance_m2_per_F": 0.2}, "static_permittivity": 17.8, "inverse_interface_capacitance_m2_per_F": -2.2, "added_oxide_thickness_A": -0.7, "notes_on_the_results": {"warnings": ["The gate stack's results may be inaccurate because the permittivity varies by 2.5% near the middle of the film. Use a thicker film of one material."]}}, "with_frozen_ions": {"method": "r²SCAN+rVV10, on 6×6 k-points with 0.15 eV of Gaussian smearing. A charged sheet over the film draws in 3×10¹² electrons per cm², and the values come from a straight line through the potential's change in the film. The ions are frozen.", "program": "Our DFT code (PAW, 500 eV)", "known_error": "The permittivity was 5% too high on average, against 36 measured crystals. This inverse capacitance wasn't compared with measurements. A k-mesh twice as fine moved it by up to 0.3 m²/F on ten electrodes. VASP repeated it within 0.5 on five of the six stacks that had a value in both codes.", "moment_of_the_cell_bohr_magnetons": 15.2, "errors_from_the_lines_bend_and_any_leak_alone": {"permittivity": 0.02, "inverse_capacitance_m2_per_F": 0.1}, "electronic_permittivity": 3.95, "inverse_interface_capacitance_m2_per_F": -1.6, "added_oxide_thickness_A": -0.5}, "bulk_crystal": {"method": "The dielectric response of the film's bulk crystal in r²SCAN+rVV10, along the film's normal, at 0 K and in a fixed cell", "program": "our DFT code", "known_error": "Against measurements, the electronic value was 5% too high on average (41 crystals). The static one was a median of 5% off (43), but up to 60% too high where a mode is soft, and over three times too high in rutile.", "pressure_at_this_lattice_GPa": -1.2, "static_permittivity": 17.9, "electronic_permittivity": 3.95}, "structure": {"about": "As relaxed above. The first 50 atoms are the film's.", "cell_in_the_plane_A": [[4.985, 0.0], [-2.493, 4.318]], "symbols": "Ga O O O Ga Ga O O O Ga Ga O O O Ga Ga O O O Ga Ga O O O Ga Ga O O O Ga Ga O O O Ga Ga O O O Ga Ga O O O Ga Ga O O O Ga Ni Ni Ni Ni Ni Ni Ni Ni Ni Ni Ni Ni Ni Ni Ni Ni Ni Ni Ni Ni", "positions_A": "2.49 4.32 36.55; 1.77 0.07 36.46; 4.05 1.50 36.46; 1.66 2.76 36.46; 0.00 2.88 35.58; 2.49 1.44 35.22; 0.77 4.22 34.23; -1.55 2.88 34.23; 0.77 1.55 34.23; 4.98 0.00 33.36; 0.00 2.88 32.82; 1.72 3.01 31.98; -0.98 4.31 31.98; 4.23 1.32 31.98; 2.49 1.44 31.18; 2.49 4.32 30.55; 3.25 2.75 29.75; 0.98 1.44 29.75; 3.25 0.13 29.75; 0.00 2.88 28.93; 2.49 1.44 28.34; -0.76 1.57 27.52; 1.51 2.88 27.52; -0.76 4.19 27.52; 2.49 4.32 26.70; 0.00 2.88 26.10; 0.75 1.31 25.29; 0.98 4.32 25.29; 3.25 3.01 25.29; 2.49 1.44 24.47; 2.49 4.32 23.87; 1.73 0.13 23.06; 4.00 1.44 23.06; 1.74 2.75 23.06; 0.00 2.88 22.25; 2.49 1.44 21.63; 0.76 4.19 20.83; -1.51 2.89 20.83; 0.75 1.57 20.83; 0.00 0.00 20.02; 0.00 2.88 19.42; 1.73 2.99 18.59; 1.53 0.02 18.59; 4.20 1.33 18.59; 2.49 1.44 17.62; 2.49 4.32 17.27; 3.21 2.81 16.35; 0.94 1.38 16.35; 3.32 0.13 16.35; 0.00 2.88 15.91; 1.24 3.60 6.00; 2.49 0.00 7.97; 0.00 2.88 9.96; 1.25 3.59 11.96; 2.54 0.03 13.92; -1.25 3.60 6.00; 4.98 0.00 7.97; 2.49 2.88 9.96; -1.24 3.62 11.96; 4.98 0.00 13.92; 2.49 1.44 6.00; 1.24 2.16 7.97; 1.24 0.73 9.96; 2.49 1.44 11.92; 1.24 2.10 13.92; 0.00 1.44 6.00; 3.74 2.16 7.97; 3.74 0.72 9.96; -0.02 1.45 11.96; 3.68 2.19 13.92"}, "run_times": ["structure search with the learned potential PET-MAD and D3 (70 atoms): 165 s on 16 vCPUs (Intel Xeon).", "r²SCAN+rVV10 relaxation of the stack in our DFT code (70 atoms): 352 s on 16 vCPUs (AMD EPYC).", "r²SCAN+rVV10 gating of the stack with frozen ions in our DFT code (70 atoms): 554 s on 16 vCPUs (AMD EPYC).", "r²SCAN+rVV10 gating of the stack with relaxed ions in our DFT code (70 atoms): 736 s on 32 vCPUs (AMD EPYC).", "r²SCAN+rVV10 dielectric response of the bulk crystal in our DFT code (10 atoms): 63 s on 16 vCPUs (AMD EPYC)."]}